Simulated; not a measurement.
{"formula": "EuZrSe3", "space_group": "Pnma", "property": "altermagnetism and spin splitting", "method": {"name": "r²SCAN", "program": "dft", "known_error": "Its classing of a given order agreed with a second analysis for all 137 antiferromagnets in our tests, so it is as sure as the calculated order and structure."}, "notes": ["These values belong to the calculated collinear order, which may well not be the real one, and another order would have others.", "The remaining notes are on the crystal's structure and ground state.", "r²SCAN can make the volume of a compound of divalent Eu 5% too small.", "r²SCAN can choose the wrong magnetic order in a metal."], "caution": "Some of these results are doubtful; see the notes after them.", "values": {"is_altermagnet": false, "largest_spin_moment_within_a_sphere_μB": 6.81, "best_other_order_less_best_altermagnet_meV_per_magnetic_atom": -0.7}, "structure": {"cell": {"a": 8.949, "b": 3.961, "c": 14.302}, "sites": [["Eu", "4c", 0.0581, 0.25, 0.179], ["Zr", "4c", 0.3264, 0.25, 0.946], ["Se", "4c", 0.2057, 0.25, 0.7807], ["Se", "4c", 0.3427, 0.25, 0.5188], ["Se", "4c", 0.4861, 0.25, 0.1092]], "relaxed_in": "r²SCAN", "starting_structure": "a measured one from the Crystallography Open Database"}, "ground_state": {"method": "r²SCAN", "program": "dft", "energy_above_hull_meV_per_atom": 8, "magnetic_order": "antiferromagnetic", "kind_of_order_is_decided_in_this_method": false}, "notes_on_the_results": {"notes": ["In the calculated order, spins are parallel out to 4.91 Å, and opposed in all of the Eu–Eu pairs at 5.59 Å and in none at 6.31 Å. The real crystal's pattern can be another.", "It isn't an altermagnet, since an inversion takes one spin's atoms to the other's, which makes the two spins' bands the same at every k-point. Of the orders that were searched, the best altermagnet lies within 4 meV per Eu of it, which is too close to rank. That compares the best order of each sort on the structure and k-points of the search's rougher runs, and so leaves out what each gains by relaxing.", "The remaining notes are on the crystal's structure and ground state.", "The magnetic order is undecided, since the lowest states are too close to rank with confidence.", "r²SCAN puts europium's filled 4f states too high, which often closes a gap. In that functional the crystal's electrons nearly fill whole bands, so the real one may well be a semiconductor."]}}